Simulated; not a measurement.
{"formula": "C20H14N2O2", "space_group": "P-1", "property": "doping limits", "method": {"name": "r²SCAN+rVV10 supercells of the charged native defects, at one k-point, corrected for their size, and set against HSE06's band edges", "program": "VASP 6.6.1, with our DFT code for the band edges and the permittivity, and pydefect 0.10.1 for the correction", "known_error": "Where two crystals' limits differed by 0.75 eV or more, the one with the lower value had reached the higher measured carrier density in 26 of 26 p-type pairs, mostly against three oxides, and 36 of 47 n-type ones, and in wide gaps the limits can be too hopeful by 0.7 eV or more."}, "notes": ["A limit is the Fermi level at which the first of these native defects costs nothing, and says nothing of whether a dopant dissolves or is shallow."], "caution": "Some of these results are doubtful; see the notes after them.", "values": {"host_band_gap_eV": 2.61, "p_type_limit_above_valence_band_eV": 1.24, "n_type_limit_below_conduction_band_eV": null, "growth_for_these_limits": "the one that needs the least gas"}, "structure": {"cell": {"a": 5.79, "b": 8.641, "c": 14.872, "alpha": 74.18, "beta": 80.84, "gamma": 81.81}, "sites": [["C", "2i", 0.0065, 0.2433, 0.3173], ["C", "2i", 0.0254, 0.8387, 0.7533], ["C", "2i", 0.0552, 0.7647, 0.5233], ["C", "2i", 0.0635, 0.0219, 0.8786], ["C", "2i", 0.0952, 0.2975, 0.6312], ["C", "2i", 0.1114, 0.778, 0.358], ["C", "2i", 0.1157, 0.505, 0.1361], ["C", "2i", 0.1424, 0.0494, 0.1144], ["C", "2i", 0.148, 0.3171, 0.465], ["C", "2i", 0.1588, 0.1403, 0.1761], ["C", "2i", 0.173, 0.361, 0.3027], ["C", "2i", 0.1853, 0.8109, 0.4336], ["C", "2i", 0.1838, 0.6095, 0.0504], ["C", "2i", 0.2246, 0.3434, 0.5443], ["C", "2i", 0.2288, 0.9181, 0.7445], ["C", "2i", 0.251, 0.4678, 0.2112], ["C", "2i", 0.2479, 1.005, 0.8093], ["C", "2i", 0.3926, 0.6803, 0.0374], ["C", "2i", 0.4557, 0.548, 0.1982], ["C", "2i", 0.4736, 0.3493, 0.8894], ["H", "2i", 0.0478, 0.5481, 0.8533], ["H", "2i", 0.0757, 0.095, 0.9261], ["H", "2i", 0.0748, 0.6371, -0.0059], ["H", "2i", 0.1509, 0.3216, 0.6918], ["H", "2i", 0.2103, 0.8127, 0.2886], ["H", "2i", 0.2901, 0.0308, 0.0623], ["H", "2i", 0.3198, 0.1931, 0.1723], ["H", "2i", 0.3393, 0.8742, 0.4252], ["H", "2i", 0.3132, 0.293, 0.8974], ["H", "2i", 0.3393, 0.8782, 0.6265], ["H", "2i", 0.3814, 0.4043, 0.5348], ["H", "2i", 0.4048, 0.0656, 0.8002], ["H", "2i", 0.4481, 0.7608, 0.9699], ["H", "2i", 0.5105, 0.5276, 0.6731], ["O", "2i", 0.4129, 0.4714, 0.7319], ["O", "2i", 0.4048, 0.9165, 0.674], ["N", "2i", 0.1132, 0.805, 0.5981], ["N", "2i", 0.2521, 0.3814, 0.3771]], "relaxed_in": "r²SCAN+rVV10", "starting_structure": "a measured one from the Crystallography Open Database"}, "ground_state": {"method": "r²SCAN+rVV10", "program": "our DFT code", "energy_above_hull_meV_per_atom": 206, "magnetic_order": "none"}, "notes_on_the_results": {"notes": ["The limits are from vacancies of C, H, O and N; interstitial C, H, O and N; the antisites C on H, C on O, C on N, H on C, H on O, H on N, O on C, O on H, O on N, N on C, N on H and N on O. Of the sites of C and H, only three each were calculated. Net charges are in brackets, with any spin. The elements' usual charges are no guide here, so each is taken with its electrons paired at growing charges of both signs, up to one that is too great for it, and beyond 4 only as far as its ions' full charges lead. Unpaired electrons are tried where one of those states has a level for them. A listed state needn't be the defect's stable one anywhere in the gap, and at a high charge may include carriers that the host traps beside it. A defect that rebuilds its bonds in a way that wasn't calculated may cost less, which would make a limit too hopeful. The supercell has 152 atoms, and its images lie 9.7 Å apart. There, at one mean-value k-point, away from Γ, VASP relaxed 418 defect structures with PBEsol, and then, with r²SCAN+rVV10, each defect's best at each charge that it held. A relaxation stops, often at its first step in the second functional, once it is predicted to gain under 4 meV more in the first or 8 meV in the second, and that gain is counted. One that runs out of steps may have up to 50 meV left. The size correction (after Kumagai and Oba) uses a static permittivity of 2.7 to 4.7 by axis.", "Aligned by the mean electrostatic potential, HSE06's valence-band top lies 0.30 eV below r²SCAN+rVV10's, and its conduction-band bottom 0.35 eV above r²SCAN+rVV10's, whose gap is 1.97 eV with the supercell's settings. The chemical potentials are bounded by the crystal's competing phases, calculated in our DFT code with r²SCAN+rVV10 at 0 K, and by H₂, N₂ and O₂ at 1000 K and 1 bar, with free energies from CODATA and the NIST-JANAF tables. Any lower form of its own formula is ignored. These energies put the crystal 206 meV per atom above its competing phases of other formulas, so it is taken as level with them, which narrows the chemical potentials' range or fixes them. No growth is in equilibrium with so unstable a crystal. Its own atoms' chemical potentials are on average 0.21 eV higher than those that are used, and one element's may be many times that, which could shift a limit either way.", "p-type limit: 1.24 eV, counted from the valence-band top into the gap. With the Fermi level there, H on O (+) costs nothing. This is with chemical potentials, counted from the elements at 0 K, of 0.00 eV for C, −0.32 eV for H, −2.56 eV for O and −0.56 eV for N, in equilibrium with elemental C, solid CH₄ from the Materials Project, solid NH₃·H₂O and solid H₂O from the Materials Project. By these energies the crystal can't form from H₂, N₂ and O₂ at 1000 K and 1 bar (−0.71 eV for H, −1.03 eV for N and −1.10 eV for O), so the growth that needs the least of those gases is taken, whether or not it is the best. For p-type doping it is usually the worst.", "In that growth, with the Fermi level at the valence-band top, the formation energies, in the order in which the donors would pin it, are −1.24 eV for H on O (+), −0.92 eV for N on C (+), −0.71 eV for interstitial H (+), 0.17 eV for C on O (+, spin 1/2), 0.62 eV for H on C (+), 0.76 eV for O on N (+), 1.42 eV for O on H (+), 1.44 eV for N on O (+), 1.60 eV for C on N (+), 3.38 eV for O on C (2+), 4.00 eV for N on H (2+), 4.31 eV for interstitial C (2+), 2.20 eV for O on C (+, spin 1/2), 2.46 eV for the H vacancy (+), 2.59 eV for C on H (+), 2.81 eV for interstitial N (+), 3.00 eV for N on H (+, spin 1/2) and 3.17 eV for interstitial C (+, spin 1/2). Where a defect costs more at a greater charge, by these energies it never takes that charge with the Fermi level in the gap. For the C vacancy (2+), the N vacancy (+), a lower form of interstitial C (2+), interstitial O (2+), a lower form of interstitial N (+), a lower form of C on H (+), C on H (3+), a lower form of O on C (2+) and a lower form of N on H (2+) there is only a rough estimate from PBEsol, by which each would pin the Fermi level later. H on O (+) has 1 C at 1.09 Å, where O had 1 H at 1.00 Å (of which 1 H is now 2.14 Å away), and lies 0.6 Å off the site, and one H atom has moved 1.1 Å away from the defect's site.", "n-type limit: not settled, since the atoms didn't settle around the N vacancy (−), which might pin first. The structures that did settle put it at 0.07 eV or more, counted from the conduction-band bottom into the gap. With the Fermi level at that value, C on N (−) costs nothing. This is in the same growth.", "In that growth, with the Fermi level at the conduction-band bottom, the formation energies, in the order in which the acceptors would pin it, are −0.07 eV for C on N (−), 0.64 eV for H on O (−), 0.69 eV for the H vacancy (−), 0.78 eV for N on O (−), 0.78 eV for interstitial H (−), 0.88 eV for H on C (−), 1.03 eV for O on H (−), 1.09 eV for N on C (−), 1.22 eV for O on N (−), 2.81 eV for the C vacancy (2−), 4.44 eV for O on C (2−), 2.24 eV for interstitial N (−), 4.86 eV for N on H (2−), 2.60 eV for the C vacancy (−, spin 1/2), 2.94 eV for O on C (−, spin 1/2), 3.25 eV for N on H (−, spin 1/2) and 3.66 eV for C on H (−). Where a defect costs more at a greater charge, by these energies it never takes that charge with the Fermi level in the gap. For interstitial C (2−), interstitial O (2−), a lower form of interstitial N (−), C on O (2−), a lower form of H on C (−), H on N (2−) and a lower form of O on C (2−) there is only a rough estimate from PBEsol, by which each would pin the Fermi level later. C on N (−) has 1 H at 1.08 Å and 2 C at 1.40 Å, where N had 2 C at 1.32 to 1.35 Å, and one H atom has moved 0.8 Å towards the defect's site.", "HSE06 often falls short in a gap this wide. DD-RSH-CAM, a hybrid whose exact exchange follows the crystal's screening in r²SCAN, puts the band edges 3.8 eV apart, by our DFT code and without spin–orbit coupling. In oxides that is often 0.5 eV or more too wide. With its edges in place of HSE06's, the same defects would give a p-type limit of 1.75 eV. In our tests on four oxides and nitrides, published n-type limits lay within about 0.2 eV of DD-RSH-CAM's, and three p-type ones between the two hybrids'.", "The C vacancy (4+), the C vacancy (3+), the H vacancy (3+), the H vacancy (2+), the O vacancy (2+), the O vacancy (+), the N vacancy (3+), the N vacancy (2+), interstitial C (4+), interstitial C (3+), interstitial H (3+), interstitial H (2+), interstitial O (4+), interstitial O (3+), interstitial N (3+), interstitial N (2+), C on O (2+), C on N (3+), C on N (2+), H on C (3+), H on C (2+), H on O (3+), H on O (2+), H on N (2+), H on N (+), O on C (4+), O on C (3+), O on H (3+), O on H (2+), O on N (3+), O on N (2+), N on C (3+), N on C (2+), N on H (4+), N on H (3+), N on O (3+) and N on O (2+) are left out, since each doesn't hold that charge here, and takes electrons from the valence band or from distant atoms. The C vacancy (4−), the C vacancy (3−), the H vacancy (3−), the H vacancy (2−), the O vacancy (2−), the O vacancy (−), the N vacancy (3−), the N vacancy (2−), interstitial C (4−), interstitial C (3−), interstitial H (3−), interstitial H (2−), interstitial O (4−), interstitial O (3−), interstitial N (3−), interstitial N (2−), C on H (3−), C on H (2−), C on O (4−), C on O (3−), C on N (3−), C on N (2−), H on C (3−), H on C (2−), H on O (3−), H on O (2−), H on N (4−), H on N (3−), O on C (4−), O on C (3−), O on H (3−), O on H (2−), O on N (3−), O on N (2−), N on C (3−), N on C (2−), N on H (4−), N on H (3−), N on O (3−) and N on O (2−) are left out, since each doesn't hold that charge here, and gives electrons to the conduction band or to distant atoms. Whether a defect holds a charge was tested only in PBEsol or r²SCAN, so a state that is left out might be held with the Fermi level between r²SCAN's band edge and HSE06's. A hole or an electron in a wide orbital that is made of a band's own states is taken to move with that band's edge from r²SCAN to HSE06. The formation energies above include that change, which is 0.59 eV for the H vacancy (+), 0.30 eV for C on O (+, spin 1/2), 0.59 eV for C on N (+), 0.59 eV for O on C (2+), 0.59 eV for N on H (2+), 0.69 eV for C on H (−), 0.69 eV for H on O (−), 0.69 eV for O on C (2−), 0.69 eV for N on C (−), 0.69 eV for N on H (2−) and 0.35 eV for N on H (−, spin 1/2).", "The remaining notes are on the crystal's structure and ground state.", "In our tests on crystals of molecules, so narrow a gap in r²SCAN+rVV10 was typically 25 to 40% narrower than HSE06's, which may itself be too narrow."]}, "run_times": {"this_property": ["Our DFT code, r²SCAN single point, 2 runs (76 atoms): 13 s (18 k-points) and 25 s (64 k-points) on 16 vCPUs (Intel Xeon).", "Our DFT code, r²SCAN single point with band energies, 3 runs (76 atoms): from 19 s (30 k-points, bands at 4 k-points) to 38 s (18 k-points, bands at 70 k-points) on 16 vCPUs (Intel Xeon), summing to 79 s.", "Our DFT code, HSE06 single point with band energies (76 atoms, 18 k-points, bands at 4 k-points): 6.3 min on 32 vCPUs (Intel Xeon).", "Our DFT code, r²SCAN DFPT Γ-point phonons, permittivity and Born charges with their ground state (76 atoms, 24 k-points, further k-points of its own for the field's response): 4.9 min on 16 vCPUs (Intel Xeon).", "pydefect, finite-size charge corrections, 454 runs: 1 to 5 s each on 4 vCPUs, summing to 18 min.", "Our DFT code, r²SCAN DFPT permittivity and Born charges with their ground state (76 atoms, 24 k-points, further k-points of its own for the field's response): 64 s on 16 vCPUs (Intel Xeon).", "Our DFT code, RPA@r²SCAN dielectric matrix at one q-point with its ground state (76 atoms, 2 k-points, 2,932 empty bands, 100 eV screening cutoff): 5.4 min on 16 vCPUs (Intel Xeon).", "Our DFT code, DD-RSH-CAM single point (76 atoms, 18 k-points): 6.7 min on 32 vCPUs (Intel Xeon).", "Our DFT code, DD-RSH-CAM's screened stand-in single point with band energies (76 atoms, 18 k-points, bands at 4 k-points): 8.6 min on 32 vCPUs (AMD EPYC).", "Its runs, timed or not, include those on the perfect crystal, and any on an element, but not those behind its hull of competing phases."]}}